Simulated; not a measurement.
{"formula": "BaCaCdSb2", "space_group": "Cmc2_1", "property": "Bader charges", "method": {"name": "r²SCAN+rVV10, with Bader's analysis of the density", "program": "our DFT code", "known_error": "In our tests on over 100 crystals, our DFT code's and VASP's mean charges of an element differed by 0.01 e in the median, and by about 0.3 e at most, in perchlorates, where our DFT code's match a calculation with all the electrons."}, "notes": ["Sites are numbered by element in the order of the structure's list, and are given only where an element's atoms differ by 0.05 e or more.", "A Bader charge is not an oxidation state: in a salt it's usually smaller, and in an alloy it also counts how the atoms share the space.", "Our own script averages the atoms' charges, and gives any maximum of the density on a bond between two like atoms of a non-metal or metalloid to those atoms.", "The values leave out spin–orbit coupling.", "The remaining notes are on the crystal's structure and ground state.", "Without spin–orbit coupling, a narrow gap in r²SCAN+rVV10 of a compound of Sb, Te, Hg or Tl can be too wide as well as too narrow.", "With spin–orbit coupling a gap in r²SCAN+rVV10 is usually too narrow, so it needn't be nearer the real one than the gap without."], "structure": {"cell": {"a": 4.733, "b": 18.704, "c": 7.415}, "sites": [["Ba", "4a", 0, 0.1978, 0], ["Ca", "4a", 0, 0.0206, 0.3007], ["Cd", "4a", 0, 0.406, 0.132], ["Sb", "4a", 0, 0.1663, 0.5169], ["Sb", "4a", 0, 0.4413, 0.5195]], "relaxed_in": "r²SCAN+rVV10", "starting_structure": "a calculated one from the Open Quantum Materials Database"}, "values": {"mean_charges_e": {"Ba": 1.32, "Ca": 1.4, "Cd": 0.11, "Sb": -1.42}, "charges_of_unlike_sites_e": {"Sb1": -1.34, "Sb2": -1.5}, "mean_basin_volumes_Å3": {"Ba": 30.5, "Ca": 15.1, "Cd": 25.2, "Sb": 46.6}}, "ground_state": {"method": "r²SCAN+rVV10", "program": "our DFT code", "energy_above_hull_meV_per_atom": 0, "magnetic_order": "none"}, "run_times": {"this_property": ["Our DFT code, r²SCAN+rVV10 single point with Bader charges (10 atoms, 144 k-points): 43 s on 4 vCPUs (AMD EPYC)."]}}